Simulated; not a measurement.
{"material": "amorphous Ge₁₉Ga₁₁Se₇₀", "family": "selector and phase-change alloys", "design": {"base": "Se", "second": "Ge", "second_percent": 19, "third": "Ga", "third_percent": 11, "fourth": null, "fourth_percent": 0}, "nominal_atomic_percent": {"Ga": 11.0, "Ge": 19.0, "Se": 70.0}, "method": "One cell of this glass, which learned potentials quenched from the melt and DFT then relaxed. One cell's values scatter about the glass's. The melts were cooled under a load, which was chosen to bring six trial glasses near their measured densities. So fast a quench leaves more disorder than a real glass has, and the composition may really crystallise or unmix. VASP then calculated the cells in r²SCAN+rVV10 at one k-point, without spin. A cell counts as relaxed if no force is over 0.15 eV/Å. A learned potential proposes how the ions follow a strain or a field, and directions in which it slides are pinned. That can leave one cell's modulus a fifth too high. The moduli are Voigt's averages, an upper bound. Neighbours are counted within 0.4 Å of the sum of their covalent radii but not across four-membered rings, and their means are over the atoms. The mean bond length averages each kind of bond's median. The formation energy is from the elements' crystals and molecules, whose runs had their own cutoff and k-meshes, with no correction. The electrons' responses are plain r²SCAN's. The spectrum is of independent electrons on a finer mesh, with the empty bands raised by HSE06's shift. Tauc's line is fitted where α is 100,000 to 400,000 per cm. The index is at 1550 nm, from that spectrum alone. The index leaves out the defects' absorption, below the Tauc gap or under 0.25 eV in r²SCAN. A nearly gapless cell's index can be a fifth from the others'.", "check_against_measurements": {"summary": "Against measurements on chalcogenide films and glasses, this method's mean error, and its root-mean-square error in a change, were: density 3% low and 4% (32 cases, and 1 with no value); Young's modulus 14% low and 20% (32 cases); index 7% high and 11% (18 cases); dielectric constant κ 4% high and 24% (8 cases, and 2 with no value); Tauc gap 22% low and 29% (27 cases). Over amorphous materials of all sorts, they were 1% high and 2% for 50 bond lengths, and 1% high and 13% for 53 coordination numbers. Between like materials the Tauc gap did no better than predicting no change. There were too few cases to judge dielectric constant κ. No formation energy or thermal conductivity was compared.", "properties": {"density": {"bar": "met", "least_change_taken_as_resolved": "10%"}, "Young's modulus": {"bar": "missed, with an error in a change of 20%, against a bar of 13% and 44% for predicting no change", "least_change_taken_as_resolved": "22%"}, "refractive index": {"bar": "missed, with an error in a change of 11%, against a bar of 3.5% and 22% for predicting no change", "least_change_taken_as_resolved": "13%"}, "mean bond length": {"bar": "missed, with an error in a change of 2.7% among films, against a bar of 2% and 22% for predicting no change", "least_change_taken_as_resolved": "4%"}, "mean coordination number": {"bar": "missed, with an error in a change of 13% (15% among films), against a bar of 10% and 69% for predicting no change", "least_change_taken_as_resolved": "17%"}}, "failed": {"Tauc gap, between like materials": "an error in a change of 29%, against a bar of 9% and 24% for predicting no change"}}, "atoms_in_the_cell": {"Ga": 10, "Ge": 19, "Se": 69}, "density_g_per_cm3": 4.308, "youngs_modulus_gpa": 18.97, "mean_coordination": 2.694, "mean_bond_length_angstrom": 2.394, "formation_energy_ev_per_atom": -0.258, "bulk_modulus_gpa": 15.365, "shear_modulus_gpa": 7.329, "failures": [], "structure_from_the_learned_potential": {"cubic_cell_side_angstrom": 14.211, "positions_angstrom": {"Ga": [[10.531, 11.101, 1.612], [3.329, 3.22, 10.661], [11.927, 0.349, 0.742], [5.903, 1.051, 12.628], [4.519, 13.428, 0.713], [6.319, 3.408, 10.742], [1.047, 6.855, 10.812], [4.943, 6.713, 10.541], [11.225, 13.04, 12.437], [8.154, 5.756, 13.016]], "Ge": [[9.174, 12.46, 4.301], [1.339, 12.403, 8.502], [8.18, 10.772, 6.669], [5.212, 11.773, 12.064], [0.125, 6.09, 0.065], [5.418, 1.48, 3.68], [10.897, 3.11, 7.27], [9.411, 8.087, 3.668], [2.127, 2.742, 2.982], [2.169, 13.856, 3.631], [9.321, 2.239, 12.907], [8.453, 10.029, 12.924], [9.508, 5.302, 4.967], [1.267, 10.076, 3.482], [12.401, 3.692, 14.094], [7.597, 2.343, 5.756], [0.248, 3.505, 8.966], [2.43, 6.753, 7.675], [12.114, 11.731, 9.334]], "Se": [[2.961, 5.552, 11.462], [5.271, 1.729, 6.031], [11.342, 3.057, 12.042], [7.589, 12.027, 12.02], [0.699, 4.558, 3.145], [10.775, 9.835, 8.803], [11.254, 9.008, 2.468], [0.929, 12.144, 4.625], [10.137, 7.014, 12.636], [5.03, 8.58, 12.023], [4.08, 12.789, 6.88], [1.897, 1.524, 5.031], [2.687, 0.108, 8.114], [2.606, 0.279, 13.907], [4.902, 2.992, 8.927], [10.812, 13.493, 10.162], [4.586, 11.172, 0.022], [12.119, 12.882, 2.521], [12.853, 1.982, 8.06], [1.652, 6.41, 1.863], [7.764, 1.662, 3.447], [10.247, 4.947, 8.685], [6.529, 0.407, 0.557], [4.365, 3.136, 2.35], [0.235, 10.161, 1.336], [8.421, 12.024, 2.114], [13.412, 12.354, 7.453], [2.189, 8.961, 0.648], [12.235, 6.156, 8.562], [10.245, 10.722, 5.525], [6.483, 7.012, 0.033], [13.332, 13.612, 13.341], [9.238, 1.347, 7.212], [0.194, 7.939, 12.765], [7.185, 5.593, 10.701], [0.452, 8.404, 4.973], [1.315, 1.952, 10.405], [7.573, 8.963, 0.713], [7.357, 12.832, 5.76], [1.053, 12.357, 10.843], [7.87, 1.527, 11.094], [2.592, 7.483, 5.406], [4.784, 3.182, 12.67], [12.068, 5.877, 0.746], [8.224, 3.724, 0.109], [3.434, 9.564, 2.673], [9.074, 5.899, 2.741], [10.155, 7.4, 5.827], [4.728, 6.944, 8.18], [1.017, 8.216, 8.876], [13.404, 5.172, 10.41], [4.493, 13.387, 3.226], [6.75, 8.952, 6.101], [8.626, 10.755, 8.993], [4.444, 10.285, 10.424], [4.334, 13.894, 11.455], [11.298, 3.765, 5.041], [8.811, 8.405, 11.272], [13.597, 10.718, 10.904], [10.919, 14.101, 4.201], [1.284, 0.775, 1.641], [7.203, 9.155, 3.835], [0.453, 3.924, 13.331], [10.778, 10.758, 13.395], [9.687, 0.095, 13.95], [2.865, 10.844, 7.53], [12.044, 2.426, 1.803], [7.536, 4.662, 6.13], [1.511, 4.537, 7.244]]}}, "structure_relaxed_by_dft": {"cubic_cell_side_angstrom": 14.263, "positions_angstrom": {"Ga": [[10.549, 11.14, 1.593], [3.321, 3.246, 10.669], [11.914, 0.316, 0.688], [5.907, 0.999, 12.647], [4.556, 13.498, 0.76], [6.321, 3.438, 10.813], [1.033, 6.904, 10.853], [4.966, 6.749, 10.67], [11.237, 13.083, 12.426], [8.245, 5.771, 13.077]], "Ge": [[9.226, 12.536, 4.279], [1.37, 12.492, 8.561], [8.246, 10.868, 6.672], [5.155, 11.72, 12.208], [0.108, 6.071, 0.039], [5.4, 1.489, 3.717], [10.96, 3.215, 7.247], [9.44, 8.159, 3.66], [2.076, 2.697, 3.018], [2.172, 13.846, 3.664], [9.32, 2.209, 12.933], [8.472, 10.038, 12.934], [9.563, 5.372, 4.952], [1.324, 9.995, 3.501], [12.401, 3.664, 14.111], [7.637, 2.381, 5.759], [0.258, 3.588, 9.005], [2.441, 6.869, 7.765], [12.16, 11.8, 9.331]], "Se": [[2.933, 5.571, 11.505], [5.307, 1.752, 6.067], [11.334, 3.041, 12.055], [7.531, 11.991, 11.994], [0.635, 4.507, 3.1], [10.889, 9.862, 8.705], [11.308, 9.076, 2.5], [1.061, 12.051, 4.683], [10.236, 7.022, 12.66], [5.08, 8.526, 12.261], [4.13, 12.913, 6.909], [1.874, 1.465, 5.068], [2.741, 0.148, 8.229], [2.62, 0.232, 13.973], [4.926, 3.117, 8.951], [10.773, 13.508, 10.146], [4.669, 11.211, 0.176], [12.173, 12.923, 2.491], [12.891, 2.088, 8.093], [1.64, 6.378, 1.842], [7.745, 1.707, 3.439], [10.297, 5.088, 8.615], [6.544, 0.462, 0.557], [4.313, 3.136, 2.399], [0.33, 10.128, 1.338], [8.45, 12.086, 2.102], [13.497, 12.451, 7.484], [2.253, 8.879, 0.627], [12.314, 6.245, 8.537], [10.32, 10.826, 5.528], [6.603, 7.007, 0.107], [13.339, 13.707, 13.309], [9.343, 1.409, 7.165], [0.186, 7.962, 12.832], [7.213, 5.618, 10.789], [0.46, 8.352, 5.026], [1.296, 1.989, 10.408], [7.713, 8.978, 0.712], [7.426, 12.945, 5.75], [1.037, 12.415, 10.899], [7.862, 1.518, 11.106], [2.629, 7.504, 5.462], [4.747, 3.128, 12.696], [12.11, 5.846, 0.748], [8.25, 3.709, 0.092], [3.473, 9.419, 2.714], [9.089, 5.955, 2.732], [10.164, 7.481, 5.836], [4.719, 7.127, 8.32], [0.962, 8.293, 8.931], [13.419, 5.231, 10.439], [4.525, 13.435, 3.262], [6.817, 9.04, 6.102], [8.728, 10.698, 8.992], [4.226, 10.184, 10.701], [4.302, 13.85, 11.566], [11.398, 3.88, 5.025], [8.922, 8.43, 11.288], [13.605, 10.794, 10.935], [10.973, 14.171, 4.142], [1.267, 0.709, 1.665], [7.235, 9.211, 3.824], [0.397, 3.913, 13.316], [10.799, 10.805, 13.425], [9.667, 0.044, 13.937], [2.962, 10.959, 7.658], [11.978, 2.4, 1.76], [7.608, 4.706, 6.152], [1.568, 4.624, 7.318]]}}, "run_times": ["melt and quench on a learned NEP in LAMMPS, and an anneal on PET-MAD-S 1.6, 6 runs (98 to 102 atoms): 752 to 1,174 s each on 4 vCPUs (AMD EPYC, Intel Xeon).", "r²SCAN+rVV10 relaxation in VASP, 6 runs (98 to 102 atoms): 283 to 894 s each on 16 vCPUs (AMD EPYC, Intel Xeon).", "r²SCAN response to a field in VASP, with no result, 2 runs: 117 to 122 s each on 16 vCPUs (AMD EPYC).", "r²SCAN+rVV10 elastic constants in VASP, 6 runs (98 to 102 atoms): 1,088 to 1,340 s each on 16 vCPUs (AMD EPYC, Intel Xeon).", "HSE06 levels in VASP, 4 runs (98 to 102 atoms): 246 to 1,415 s each on 16 vCPUs (AMD EPYC).", "r²SCAN optical spectrum in VASP, 4 runs (98 to 102 atoms): 413 to 895 s each on 16 vCPUs (AMD EPYC).", "r²SCAN response to a field in VASP, 2 runs (102 atoms): 1,888 to 2,002 s each on 16 vCPUs (AMD EPYC).", "r²SCAN+rVV10 force constants in VASP, 2 runs (102 atoms): 482 to 700 s each on 16 vCPUs (AMD EPYC)."]}